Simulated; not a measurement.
{"material": "amorphous SiO₂/largely crystalline HfO₂ with an oxide layer of 75% Pb and 25% Sc", "family": "dipole layers between amorphous silica and largely crystalline hafnia", "design": {"dopant": "Sc", "codopant": "Pb", "share": 75}, "added_cations_1e14_per_cm2": {"Pb": 5.44, "Sc": 1.81}, "method": "Learned potentials made this structure. NEP89 quenched the two films, and PET-MAD relaxed them, and then, with every mass set to 25 u, melted the middle of the stack at 5000 K, held it at 3200 K for 4.5 ps, cooled it to 1400 K in 9 ps and then to 100 K, and relaxed it. r²SCAN at 500 eV (PAW, Γ point, dipole correction) then relaxed it for up to 12 steps, towards 0.12 eV/Å. Atoms tagged 0 stayed where the potentials put them, and those tagged 2 moved as one body. The undoped stacks' and crystalline oxides' values were calculated beforehand in the DFT code, with the same PAW files. A threshold shift is the vacuum step of a blank, which is the same stack with a layer of HfO₂, less this stack's.", "check_against_measurements": "This method missed its check: for six elements, differences between mean shifts were 0.32 V off, where 0.25 was allowed and predicting no change gives 0.44. That supports a large change's direction, and not its size. The other quantities are unchecked. No measured shift was compared for Pb. Measured with Sc alone, in other stacks: −0.05 V for a whole film of its oxide, with fixed charge taken out (Adachi et al., ECS Transactions 11(4), 157, 2007).", "limits": "There is no silicon channel, gate metal or fixed charge, and the layer was put at the interface by hand. The potentials have no explicit long-range electrostatics. PET-MAD's energies favour large dipoles more than r²SCAN's do, so it probably exaggerates differences between layers. The slab's free faces can set its gap. The melt's height is fixed by an assumed volume for each oxide, which the added thickness mostly repeats.", "note": "This is one small glass. Its step scatters from glass to glass by 0.6 to 1.2 V, depending on the layer, so only the mean of many is a prediction. A state's shares are as the DFT code divides it among the atoms, and another division would give other shares.", "zero_of_the_shifts": "The blank only adds HfO₂ to HfO₂, which should shift nothing, yet its vacuum step lies 0.26 ± 0.05 V from that of the stack with no layer, for an unknown cause. So the zero of these shifts is unsure by about that much, and those from the blank were mostly more negative than the measured ones.", "threshold_shift_of_all_cells_V": {"mean": -0.781, "standard_error": 0.069, "cells": 127, "mean_from_the_stack_with_no_layer": -0.507}, "r2SCAN": {"vacuum_step_hafnia_less_silica_eV": -1.225, "slab_gap_eV": 2.821, "highest_filled_state_shares": {"O": 0.67, "Si": 0.01, "Hf": 0.02, "Sc": 0.01, "Pb": 0.28}, "lowest_empty_state_shares": {"O": 0.33, "Si": 0.02, "Hf": 0.0, "Sc": 0.01, "Pb": 0.64}, "threshold_shift_V": -0.157, "largest_force_left_eV_per_angstrom": 0.139, "dopants": {"Pb": {"effective_coordination_number": 3.05, "oxygen_bond_angstrom": 2.3, "share_of_its_oxygens_on_Si": 0.54, "share_of_its_oxygens_on_Hf": 0.31}, "Sc": {"effective_coordination_number": 4.2, "oxygen_bond_angstrom": 2.027, "share_of_its_oxygens_on_Si": 0.33, "share_of_its_oxygens_on_Hf": 0.44}}, "Si_O_Si_bridges": 42, "oxygens_on_one_Si": 11, "O_O_bonds": 0}, "structure_from_the_learned_potentials": {"cell_angstrom": [10.5, 10.5, 30.0], "elements": "O O O O O O O O Si O Si O O O Si O Si O O Si O Si O O Si Si Si O O O Si O O O Si O Si O O O Si O O O O O O O O Si Si Si Si O Si O O O O Si O O Si O Si O Si O O O Si Si Hf O O Hf Hf O O O O Hf O O O O O Hf O Hf O O O O Hf O O Hf O Hf O Hf O O O O O O Hf O O O O Hf Hf Hf O Hf O O Hf O O O Hf O Hf O O O Hf Hf O O Hf O Hf O O O Hf O Hf O Sc O O Pb O O Pb Pb Pb O O Sc O Pb Pb O O", "tags": "00101010110110110010100000011110010101010110100010100010111100111010101121212222121221211112112121121212221122221211212211212212212211211112121111111111111111111", "positions_angstrom": [[5.346, 7.885, 5.812], [6.791, 5.822, 6.213], [8.36, 10.312, 11.039], [0.037, 2.566, 7.028], [3.46, 8.177, 15.386], [3.437, 4.273, 8.447], [9.786, 4.798, 10.2], [1.665, 0.792, 6.06], [3.564, 8.546, 11.762], [5.947, 0.496, 10.238], [1.586, 2.216, 6.822], [7.173, 4.992, 10.089], [0.048, 9.163, 10.947], [2.336, 8.826, 7.559], [6.065, 1.021, 8.731], [1.65, 3.347, 10.213], [7.77, 0.373, 6.661], [4.191, 5.452, 6.189], [5.177, 6.152, 14.882], [1.474, 7.513, 8.035], [4.783, 1.453, 12.904], [8.383, 5.905, 6.482], [7.542, 0.557, 8.257], [5.347, 9.317, 8.009], [9.937, 8.491, 6.272], [5.214, 8.133, 9.123], [2.143, 9.734, 6.198], [0.333, 3.814, 12.363], [5.66, 10.294, 14.953], [4.084, 8.077, 10.266], [9.86, 10.465, 11.685], [5.153, 6.782, 8.208], [8.458, 3.424, 8.348], [2.225, 1.904, 12.38], [2.932, 2.97, 9.262], [3.503, 10.167, 11.656], [5.375, 6.476, 6.611], [5.731, 7.466, 17.04], [8.534, 5.994, 8.108], [2.071, 8.052, 12.032], [9.028, 3.075, 6.85], [6.213, 9.689, 12.432], [8.579, 5.096, 12.667], [8.937, 9.77, 6.362], [7.288, 5.18, 16.235], [9.098, 7.178, 5.736], [3.725, 9.862, 5.756], [1.899, 6.135, 7.255], [5.131, 1.916, 7.939], [8.52, 4.809, 9.218], [5.825, 5.924, 16.39], [2.922, 4.879, 7.016], [5.168, 9.394, 6.38], [10.449, 7.977, 7.727], [6.853, 9.841, 10.953], [0.84, 8.941, 5.493], [6.579, 8.441, 10.078], [10.489, 1.387, 11.133], [9.914, 10.415, 13.278], [1.019, 2.595, 11.511], [6.382, 10.398, 5.947], [2.355, 1.893, 8.209], [0.832, 7.764, 11.061], [3.864, 2.157, 10.394], [5.93, 0.43, 13.507], [8.192, 1.866, 6.153], [3.618, 1.299, 11.778], [2.261, 3.598, 6.225], [1.441, 7.272, 9.634], [8.988, 4.465, 5.998], [9.944, 5.059, 11.794], [3.806, 6.949, 14.376], [3.961, 2.452, 24.081], [9.616, 9.434, 18.729], [2.672, 4.205, 24.451], [5.771, 7.867, 19.051], [1.295, 4.204, 22.982], [0.173, 9.454, 22.685], [7.953, 5.947, 22.491], [7.947, 9.449, 22.49], [1.594, 5.938, 18.897], [3.957, 9.452, 24.082], [9.479, 5.903, 18.738], [5.426, 5.953, 22.684], [5.112, 7.702, 24.503], [6.794, 4.11, 20.805], [2.699, 9.452, 22.499], [5.556, 4.071, 19.026], [8.678, 2.778, 15.337], [0.296, 4.276, 19.102], [0.427, 0.852, 16.912], [7.917, 7.701, 24.443], [4.099, 0.632, 20.674], [4.318, 7.695, 12.942], [1.294, 7.705, 22.983], [1.588, 7.741, 20.82], [2.666, 0.702, 24.453], [2.929, 9.424, 20.309], [4.07, 7.544, 20.114], [3.963, 5.952, 24.079], [1.554, 2.49, 18.84], [6.546, 4.203, 22.977], [4.929, 4.898, 17.303], [10.358, 7.705, 24.507], [5.113, 4.202, 24.504], [2.669, 7.705, 24.455], [1.588, 0.703, 20.749], [1.574, 4.162, 20.845], [9.206, 9.452, 24.074], [2.703, 5.956, 22.498], [0.175, 2.454, 22.685], [5.422, 9.454, 22.687], [4.303, 2.323, 18.807], [9.208, 2.453, 24.075], [5.561, 0.733, 19.297], [0.31, 0.611, 18.912], [5.109, 0.703, 24.506], [2.903, 2.412, 20.359], [7.916, 0.705, 24.439], [10.356, 0.703, 24.503], [0.28, 7.686, 18.891], [9.341, 7.685, 20.514], [7.919, 4.205, 24.452], [0.584, 7.674, 16.907], [6.539, 0.704, 22.974], [7.95, 2.461, 22.491], [8.322, 9.473, 20.359], [0.178, 5.955, 22.69], [10.36, 4.201, 24.505], [9.351, 0.793, 20.418], [1.292, 0.704, 22.981], [9.207, 5.951, 24.077], [0.222, 4.326, 16.962], [9.394, 2.745, 18.601], [6.542, 7.704, 22.973], [6.836, 7.794, 20.825], [2.796, 5.974, 20.449], [6.91, 9.584, 18.886], [6.611, 5.943, 19.061], [2.701, 2.45, 22.5], [8.196, 5.959, 20.372], [5.423, 2.454, 22.686], [8.215, 2.523, 20.341], [9.362, 4.233, 20.646], [4.552, 9.451, 16.358], [6.811, 2.425, 18.77], [4.456, 9.574, 18.604], [0.518, 6.018, 15.328], [4.041, 4.365, 20.293], [0.033, 6.582, 11.841], [1.333, 9.485, 15.612], [6.773, 6.2, 11.774], [8.733, 0.474, 15.121], [3.097, 0.221, 16.385], [7.262, 1.344, 13.568], [8.792, 3.863, 16.919], [1.617, 9.455, 18.84], [2.181, 2.285, 16.526], [7.147, 3.609, 14.025], [6.828, 0.767, 20.861], [2.553, 5.969, 14.348]]}, "structure_after_r2SCAN": {"cell_angstrom": [10.5, 10.5, 30.0], "elements": "O O O O O O O O Si O Si O O O Si O Si O O Si O Si O O Si Si Si O O O Si O O O Si O Si O O O Si O O O O O O O O Si Si Si Si O Si O O O O Si O O Si O Si O Si O O O Si Si Hf O O Hf Hf O O O O Hf O O O O O Hf O Hf O O O O Hf O O Hf O Hf O Hf O O O O O O Hf O O O O Hf Hf Hf O Hf O O Hf O O O Hf O Hf O O O Hf Hf O O Hf O Hf O O O Hf O Hf O Sc O O Pb O O Pb Pb Pb O O Sc O Pb Pb O O", "tags": "00101010110110110010100000011110010101010110100010100010111100111010101121212222121221211112112121121212221122221211212211212212212211211112121111111111111111111", "positions_angstrom": [[5.346, 7.885, 5.812], [6.791, 5.822, 6.213], [8.464, 10.326, 10.784], [0.037, 2.566, 7.028], [4.014, 8.831, 15.129], [3.437, 4.273, 8.447], [9.794, 4.831, 10.192], [1.665, 0.792, 6.06], [3.608, 8.702, 11.668], [5.966, 0.531, 10.206], [1.586, 2.216, 6.822], [7.172, 4.971, 10.077], [0.113, 9.129, 10.854], [2.336, 8.826, 7.559], [6.082, 1.078, 8.711], [1.662, 3.354, 10.213], [7.77, 0.373, 6.661], [4.191, 5.452, 6.189], [5.741, 6.778, 14.663], [1.474, 7.513, 8.035], [4.974, 1.632, 12.801], [8.383, 5.905, 6.482], [7.542, 0.557, 8.257], [5.347, 9.317, 8.009], [9.937, 8.491, 6.272], [5.214, 8.133, 9.123], [2.143, 9.734, 6.198], [0.337, 3.809, 12.359], [6.401, 10.95, 14.848], [4.013, 8.204, 10.161], [9.904, 10.428, 11.568], [5.153, 6.782, 8.208], [8.458, 3.424, 8.348], [2.343, 2.03, 12.406], [2.932, 2.97, 9.262], [3.566, 10.316, 11.627], [5.375, 6.476, 6.611], [6.554, 8.329, 16.611], [8.534, 5.994, 8.108], [2.151, 8.148, 12.022], [9.028, 3.075, 6.85], [6.474, 9.93, 12.422], [8.62, 5.213, 12.633], [8.937, 9.77, 6.362], [7.811, 5.762, 16.076], [9.098, 7.178, 5.736], [3.725, 9.862, 5.756], [1.899, 6.135, 7.255], [5.164, 1.965, 7.899], [8.52, 4.809, 9.218], [6.47, 6.727, 16.142], [2.922, 4.879, 7.016], [5.168, 9.394, 6.38], [10.449, 7.977, 7.727], [6.941, 9.899, 10.876], [0.84, 8.941, 5.493], [6.554, 8.457, 10.108], [10.618, 1.352, 11.143], [9.86, 10.275, 13.15], [1.072, 2.61, 11.525], [6.382, 10.398, 5.947], [2.355, 1.893, 8.209], [0.928, 7.761, 11.047], [3.927, 2.246, 10.367], [6.339, 0.837, 13.278], [8.192, 1.866, 6.153], [3.736, 1.431, 11.771], [2.261, 3.598, 6.225], [1.503, 7.24, 9.623], [8.988, 4.465, 5.998], [9.99, 5.084, 11.78], [4.269, 7.459, 14.312], [4.876, 3.408, 23.619], [10.499, 10.402, 18.328], [3.586, 5.161, 23.989], [6.666, 8.793, 18.612], [2.21, 5.16, 22.519], [1.088, 10.41, 22.222], [8.868, 6.903, 22.028], [8.862, 10.405, 22.028], [2.48, 6.856, 18.394], [4.872, 10.408, 23.619], [10.405, 6.913, 18.342], [6.341, 6.909, 22.221], [6.026, 8.658, 24.04], [7.705, 5.047, 20.378], [3.614, 10.408, 22.036], [6.458, 5.041, 18.664], [8.896, 3.122, 15.229], [1.147, 5.22, 18.573], [1.152, 1.706, 16.475], [8.832, 8.656, 23.98], [5.0, 1.569, 20.188], [4.549, 7.947, 12.733], [2.209, 8.661, 22.52], [2.493, 8.662, 20.355], [3.581, 1.658, 23.99], [3.811, 10.361, 19.843], [4.958, 8.466, 19.638], [4.878, 6.908, 23.617], [2.51, 3.446, 18.302], [7.461, 5.159, 22.514], [5.468, 6.002, 17.209], [11.273, 8.66, 24.044], [6.028, 5.158, 24.041], [3.584, 8.661, 23.992], [2.489, 1.674, 20.276], [2.452, 5.102, 20.354], [10.121, 10.408, 23.611], [3.618, 6.912, 22.035], [1.09, 3.41, 22.223], [6.337, 10.41, 22.224], [5.286, 3.292, 18.389], [10.122, 3.409, 23.612], [6.446, 1.669, 18.822], [1.15, 1.598, 18.509], [6.024, 1.659, 24.043], [3.802, 3.376, 19.873], [8.831, 1.661, 23.976], [11.271, 1.659, 24.04], [1.157, 8.649, 18.487], [10.242, 8.657, 20.117], [8.834, 5.161, 23.989], [1.262, 8.63, 16.492], [7.454, 1.66, 22.511], [8.864, 3.417, 22.028], [9.205, 10.414, 19.917], [1.093, 6.911, 22.228], [11.275, 5.157, 24.042], [10.248, 1.69, 20.101], [2.207, 1.66, 22.518], [10.122, 6.907, 23.614], [0.695, 5.104, 16.522], [10.399, 3.445, 18.283], [7.456, 8.66, 22.51], [7.731, 8.754, 20.374], [3.682, 6.887, 19.956], [7.79, 10.517, 18.421], [7.533, 6.902, 18.648], [3.616, 3.406, 22.037], [9.115, 6.924, 19.929], [6.338, 3.41, 22.223], [9.134, 3.427, 19.93], [10.247, 5.164, 20.122], [5.055, 10.18, 16.09], [7.83, 3.47, 18.234], [5.316, 10.508, 18.172], [0.961, 6.866, 15.057], [4.949, 5.273, 19.949], [0.185, 6.56, 11.842], [1.896, 10.38, 15.155], [6.73, 6.22, 11.731], [8.96, 0.78, 14.967], [3.751, 1.061, 15.849], [7.628, 1.791, 13.079], [9.286, 4.332, 16.662], [2.52, 10.392, 18.38], [2.813, 3.136, 15.925], [7.277, 3.862, 14.015], [7.704, 1.756, 20.371], [3.071, 6.435, 14.494]]}, "run_times": ["melt and quench of 2 cells with the learned potential PET-MAD, 64 runs (161 atoms): 2,574 to 8,389 s each on 4 vCPUs (AMD EPYC, Intel Xeon).", "r²SCAN relaxation, 128 runs (161 atoms): 114 to 1,259 s each on 16 vCPUs (AMD EPYC, Intel Xeon).", "HSE06 single point, 4 runs (161 atoms): 429 to 962 s each on 16 vCPUs (AMD EPYC, Intel Xeon)."]}